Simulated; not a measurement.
{"formula": "SrMg2FeH8", "space_group": "P-3m1", "property": "Seebeck coefficient against doping and temperature", "of": {"carriers": "holes"}, "method": {"name": "Boltzmann equation at a constant relaxation time, on r²SCAN's bands with spin–orbit coupling", "program": "The DFT code and BoltzTraP2 26.3.1", "known_error": "In our only tests with gaps over 1 eV in r²SCAN, on three oxides and TiCoSb, whose gaps reach 2.2 eV, it fell short of all 14 measured coefficients, typically by a third."}, "notes": ["BoltzTraP2 interpolated the bands from 167 k-points that symmetry leaves distinct, and misses further points near the edges by about 1 meV.", "Each mass is that of one parabolic band with as many holes and the same conductivity or Seebeck coefficient.", "The values without an axis are for grains of all orientations side by side.", "While one sign of carrier conducts, the coefficient depends on how the relaxation time changes with energy, and not on its length. The second set of values has scattering in proportion to the density of states, which in doped crystals missed measurements by more, nearly always falling short, and sometimes had the wrong sign.", "Doping only moves the Fermi level in the static crystal's bands, which is crude at 10²¹ per cm³. Phonon drag and polarons are left out, and whether the crystal can be so doped or so heated isn't calculated.", "The remaining notes are on the crystal's structure and ground state.", "The gap in r²SCAN is typically 20 to 30% too narrow, by our tests."], "caution": "Some of these results are doubtful; see the notes after them.", "structure": {"cell": {"a": 4.468, "c": 6.539}, "sites": [["Sr", "1a", 0, 0, 0], ["Mg", "2d", "1/3", "2/3", 0.3791], ["Fe", "1b", 0, 0, 0.5], ["H", "2d", "1/3", "2/3", 0.0882], ["H", "6i", 0.1611, 0.8389, 0.643]], "relaxed_in": "r²SCAN", "starting_structure": "a calculated one from the Materials Project"}, "values": {"net_doping_per_cm3": [1e+18, 1e+19, 1e+20, 1e+21], "seebeck_coefficient_microvolt_per_K": {"300 K": [804, 606, 408, 210], "600 K": [866, 667, 469, 271], "900 K": [903, 705, 507, 309]}, "seebeck_coefficient_with_scattering_by_density_of_states_microvolt_per_K": {"300 K": [779, 581, 383, 191], "600 K": [851, 652, 454, 258], "900 K": [898, 701, 503, 306]}, "seebeck_coefficient_by_axis_microvolt_per_K": {"a": {"300 K": [817, 619, 421, 228], "600 K": [907, 708, 510, 314], "900 K": [942, 744, 546, 347]}, "c": {"300 K": [796, 598, 399, 198], "600 K": [829, 631, 432, 231], "900 K": [851, 653, 454, 254]}}, "conductivity_over_relaxation_time_1e18_per_ohm_m_s": {"300 K": [0.0036, 0.036, 0.35, 3.4], "600 K": [0.0026, 0.026, 0.26, 2.5], "900 K": [0.0022, 0.022, 0.22, 2.1]}, "conductivity_over_relaxation_time_by_axis_1e18_per_ohm_m_s": {"a": {"300 K": [0.002, 0.02, 0.2, 1.9], "600 K": [0.0019, 0.019, 0.19, 1.8], "900 K": [0.0019, 0.019, 0.19, 1.9]}, "c": {"300 K": [0.0067, 0.067, 0.67, 6.3], "600 K": [0.0042, 0.042, 0.41, 3.9], "900 K": [0.0028, 0.028, 0.28, 2.6]}}, "fermi_level_below_the_valence_band_top_eV": {"300 K": [-0.19, -0.13, -0.07, 0.0], "600 K": [-0.43, -0.31, -0.19, -0.06], "900 K": [-0.68, -0.5, -0.32, -0.14]}, "conductivity_mass_in_electron_masses": {"300 K": [7.9, 7.9, 8.0, 8.4], "600 K": [11, 11, 11, 11], "900 K": [13, 13, 13, 13]}, "seebeck_mass_in_electron_masses": {"300 K": [11, 11, 11, 10], "600 K": [8.9, 8.9, 8.9, 8.7], "900 K": [8.0, 8.0, 8.0, 7.8]}, "highest_power_factor_over_relaxation_time_1e10_W_per_m_K2_s": {"300 K": 15, "600 K": 19, "900 K": 20}, "doping_at_that_power_factor_per_cm3": {"300 K": 1e+21, "600 K": 1e+21, "900 K": 1e+21}, "seebeck_coefficient_at_that_power_factor_microvolt_per_K": {"300 K": 210, "600 K": 271, "900 K": 309}, "gap_of_these_bands_eV": 2.25}, "ground_state": {"method": "r²SCAN", "program": "dft", "energy_above_hull_meV_per_atom": 0, "magnetic_order": "none"}, "notes_on_the_results": {"notes": ["The holes are so heavy that they may hop rather than move in bands, which the calculation assumes.", "The bands have a gap of 2.25 eV, against a gap of 2.25 eV without spin–orbit coupling.", "Within 0.3 eV of their top, the valence bands have maxima at L (3 valleys), at L (3 valleys, 0.15 eV lower) and at H (2 valleys, 0.26 eV lower). Valleys with a barrier of under 15 meV between them count as one.", "The highest power factor is sought among the dopings of 10¹⁷ to 10²¹ per cm³ that give the coefficient the carriers' own sign, and leave the Fermi level within 0.5 eV of the gap. At 300, 600 and 900 K it is still rising at one of those limits."]}, "run_times": {"this_property": ["r²SCAN+SOC single point with band energies, 3 runs (12 atoms, 100 k-points): from 4 s (bands at 39 k-points) to 13 s (bands at 114 k-points) on 16 vCPUs, summing to 25 s.", "BoltzTraP2, band interpolation and Boltzmann transport (12 atoms, 6 bands, 167 irreducible k-points): 5 s on 4 vCPUs (AMD EPYC).", "BoltzTraP2, band interpolation and search for valleys (12 atoms, 6 bands, 167 irreducible k-points): 4 s on 4 vCPUs (AMD EPYC).", "Together these used 7.3 vCPU-minutes."]}}